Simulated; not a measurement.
{"step": "CH3C(C)CH3* + O* → CH3C(C)CH2* + OH*", "face": "Mo(110)", "about": "Part of a network of reactions for the thermal atomic layer deposition of Mo on itself. The slab was cut from the crystal at rev-vdW-DF2's lattice (a = 3.149 Å), and is 6.7 Å thick, with its lowest 50% of atoms held. In rev-vdW-DF2's tests of this slab with Cl, CO and an adatom, a finer k-mesh than the energies' moved an energy of adsorption by up to 0.03 eV (1.5%), a wider cell (where the site was the same) by 0.02 eV (0.8%), and more held layers by 0.02 eV (0.9%), where the percentages are of those energies' mean size. ", "method": "Plane-wave PAW DFT in our DFT code. rev-vdW-DF2 made the structures and vibrations, from starts that learned potentials proposed, and r²SCAN+rVV10, optB88-vdW and RPBE are single points on those structures. optB88-vdW is close kin to rev-vdW-DF2, so their agreement shows little, and RPBE has no dispersion, so it binds large fragments too weakly. A star marks what is adsorbed. Each fragment is alone in its cell on a clean face, where a film that grows is crowded and rough. Energies are electronic, with no zero-point energy unless they say so. The slab is Mo64, with its lowest 32 atoms held, in a cell of 1.12 nm² by 25 Å, with a dipole correction. Its k-mesh is 2×2 shifted for structures and 3×3 for energies, which are extrapolated from a Gaussian smearing of 0.2 eV. Each energy had a search for lower electronic states. rev-vdW-DF2's also tested for a magnet, and the other methods have spin only where it found one. Wavenumbers are with the slab held still, so by the reduced mass the stretch of a bond to one of its atoms is too low, by up to about half where that atom is much the lighter. Reactants and products are each at their lowest found, and apart, from runs that aren't among those timed here. Atoms count as bonded within 1.22 times the sum of their covalent radii plus 0.1 Å, and hollows of different stacking aren't told apart.", "search": "The learned potential PET-MAD began 18 scans and 40 guesses with the bonds half made, and refined the lowest, which it also tried at 24 other places. Another learned potential climbed from 32 copies of the lowest tops. DFT tried 4 of the lowest paths, and a lower one may exist. Moves between sites and conformers are taken to be faster than the step. One calculator jumped between all these structures, which is the likely cause of any warning on its trajectory's energy.", "known_errors": ["Against 15 barriers of small molecules on Ru, Rh, Ir and NiAl, derived from measurements (three are those of functionals that match molecular beams, one of them RPBE), the mean absolute error was 0.41 eV (46% of the mean size) in rev-vdW-DF2, 0.50 (55%) in r²SCAN+rVV10, 0.35 (39%) in optB88-vdW and 0.16 (18%) in RPBE. On average rev-vdW-DF2 put the 7 from the gas 0.56 eV (77%) too low, the 5 splittings on the surface 0.29 eV (31%) too low and the 3 recombinations 0.28 eV (22%) too high. In rev-vdW-DF2, 29 differences between them of over 0.2 eV (0.87 on average) were 58% off, and 86% had the right sign. So rev-vdW-DF2 missed our pass mark (0.2 eV and 25%, with differences under 50% off and 85% right in sign). RPBE met it. Trends between faces are barely tested. No measured case had a halogen, a precursor or a large ligand, or was on Mo or a silicide.", "A random 162 steps were searched again on PET-MAD alone, about three times as hard and from another seed. In rev-vdW-DF2 its top was over 0.1 eV lower (about 14% of a typical barrier) in 24, and that much higher in 11. Only 10 of the lower ones were converged saddles that lead to the products, and those were at most 0.5 eV lower.", "As a test of the program alone, VASP made r²SCAN+rVV10 single points on the same structures for 1099 steps of smaller fragments without spin. Its barriers differed from our DFT code's by a mean 0.004 eV (0.6% of their mean size), and by at most 0.03."], "outcome": "The top is a saddle that was converged on DFT's forces, with a negative curvature along its mode. DFT relaxations from its two sides gave the structures before and after it. Those could stop at 0.05 eV/Å, so either may be a shelf and no true minimum.", "top_above_the_reactants_eV": {"rev-vdW-DF2": 1.24, "r²SCAN+rVV10": 1.26, "optB88-vdW": 1.28, "RPBE": 1.27, "range": "0.04 eV, 3% of their mean size (0.04 eV without RPBE)"}, "reaction_energy_eV": {"rev-vdW-DF2": 0.42, "r²SCAN+rVV10": 0.39, "optB88-vdW": 0.53, "RPBE": 0.63, "range": "0.24 eV, 49% of their mean size (0.14 eV without RPBE)", "signs": "agree"}, "rates": {"about": "By transition-state theory, at kT/h over the highest in free energy of the top and the two sides, with no tunnelling, diffusion or count of equivalent paths. Where two fragments meet, a constant is per site, and is to be multiplied by both coverages. The adsorbate's atoms vibrate harmonically on a rigid slab, with imaginary modes and those under 50 cm⁻¹ raised to that, which understates the entropy of what is loosely bound.", "°C": [200, 300, 400], "forward": {"rev-vdW-DF2_zero_point_change_to_the_top_eV": -0.12, "rev-vdW-DF2_prefactor_over_the_top_at_300_°C_per_s": "4.9e+12", "log10_rate_constant_per_s": {"rev-vdW-DF2": [0.7, 2.8, 4.3], "r²SCAN+rVV10": [0.5, 2.7, 4.2], "optB88-vdW": [0.2, 2.4, 4.0], "RPBE": [0.3, 2.5, 4.1], "range": [0.5, 0.4, 0.3], "range_without_RPBE": [0.5, 0.4, 0.3]}}, "backward": {"rev-vdW-DF2_zero_point_change_to_the_top_eV": -0.1, "rev-vdW-DF2_prefactor_over_the_top_at_300_°C_per_s": "2.7e+13", "log10_rate_constant_per_s": {"rev-vdW-DF2": [5.8, 7.1, 8.1], "r²SCAN+rVV10": [5.2, 6.7, 7.7], "optB88-vdW": [6.4, 7.7, 8.5], "RPBE": [7.6, 8.6, 9.4], "range": [2.4, 1.9, 1.7], "range_without_RPBE": [1.2, 1.0, 0.8]}}}, "in_rev-vdW-DF2": {"apart": {"CH3C(C)CH3*": "C to 3 Mo; C to 1 Mo", "O*": "O to 3 Mo", "CH3C(C)CH2*": "C to 3 Mo; C to 1 Mo; C to 2 Mo; H to 1 Mo", "OH*": "O to 3 Mo"}, "along_the_path": {"before": {"eV_against_the_top_on_the_structures_mesh": -1.16, "parting_C3–H4_Å": 1.1, "forming_H4–O11_Å": 2.72, "bonded": "C to 3 Mo; O to 3 Mo"}, "top": {"eV_against_the_top_on_the_structures_mesh": 0.0, "parting_C3–H4_Å": 1.53, "forming_H4–O11_Å": 1.15, "bonded": "C to 4 Mo; O to 3 Mo"}, "after": {"eV_against_the_top_on_the_structures_mesh": -0.21, "parting_C3–H4_Å": 2.82, "forming_H4–O11_Å": 0.98, "bonded": "C to 4 Mo; O to 3 Mo"}}, "at_the_top": {"bonds_to_the_slab_Å": {"C1–Mo(s)": [2.09, 2.12, 2.46, 2.58], "O11–Mo(s)": [2.12, 2.13, 2.2]}, "own_bonds_Å": {"C1–C2": 1.44, "C2–C3": 1.4, "C2–C7": 1.51, "H4–O11": 1.15}, "bader_charge_e": -1.66, "bader_charges_e": {"C1": -0.91, "C2": 0.0, "C3": -0.18, "C7": 0.01, "O11": -1.16}, "work_function_eV": {"clean": 4.84, "with_it": 4.33}, "d_band_centre_of_the_bonded_atoms_when_clean_eV": -0.21, "largest_move_of_a_slab_atom_Å": 0.12, "wavenumbers_cm-1": "1053i 77 89 93 148 219 246 329 339 400 464 510 552 566 688 864 926 976 995 1017 1150 1244 1265 1338 1368 1412 1428 1495 2926 2957 2986 3022 3080", "structure_Å": "C1 0.00 0.00 1.35; C2 0.00 0.47 2.71; C3 -1.12 1.10 3.27; H4 -1.22 2.33 2.35; H5 -1.08 1.41 4.32; H6 -2.11 0.81 2.89; C7 1.25 0.32 3.55; H8 1.32 1.11 4.31; H9 1.20 -0.64 4.08; H10 2.16 0.32 2.93; O11 -1.38 2.90 1.38; Mo(s) -0.91 -1.36 0.05; Mo(s) -1.73 1.18 0.05; Mo(s) 1.81 -1.32 0.08; Mo(s) 1.06 1.25 0.01; Mo(s) -2.76 3.83 0.06; Mo(s) 0.06 3.76 0.07"}}, "run_times": ["a search for a fragment's poses with the learned potential PET-MAD (74 atoms): 371 s on 16 vCPUs (AMD EPYC).", "a search for a step's saddles with the learned potential PET-MAD (75 atoms): 1,106 s on 16 vCPUs (AMD EPYC).", "rev-vdW-DF2 search for a saddle and its ends in our DFT code, with the learned potential PET-MAD choosing the steps, 2 runs (75 atoms): 600 to 1,095 s each on 16 vCPUs (AMD EPYC).", "rev-vdW-DF2 relaxation of a slab in our DFT code (64 atoms): 29 s on 16 vCPUs (AMD EPYC).", "rev-vdW-DF2 single point on a slab in our DFT code, with a search for lower electronic states, 3 runs (64 to 75 atoms): 20 to 440 s each on 16 vCPUs (AMD EPYC).", "r²SCAN+rVV10 single point on a slab in our DFT code, with a search for lower electronic states, 2 runs (64 to 75 atoms): 166 to 197 s each on 16 vCPUs (AMD EPYC).", "optB88-vdW single point on a slab in our DFT code, with a search for lower electronic states, 2 runs (64 to 75 atoms): 41 to 80 s each on 16 vCPUs (AMD EPYC).", "RPBE single point on a slab in our DFT code, with a search for lower electronic states, 2 runs (64 to 75 atoms): 45 to 66 s each on 16 vCPUs (AMD EPYC).", "searches for saddles and their ends with a learned potential, and not DFT (75 atoms): 18 s on one shared H100.", "rev-vdW-DF2 force constants of an adsorbate by finite differences in our DFT code, 2 runs (75 atoms): 734 to 772 s each on 16 vCPUs (AMD EPYC)."]}